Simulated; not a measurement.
{"material": "amorphous Al₅₆Si₄₄ oxynitride with 44% N", "family": "silicate glasses and oxynitrides", "design": {"base": "Si", "second": "Al", "second_percent": 56, "third": null, "third_percent": 0, "fourth": null, "fourth_percent": 0, "nitrogen": 44}, "nominal_atomic_percent": {"Al": 23.24, "N": 25.74, "O": 32.76, "Si": 18.26}, "method": "One cell of this glass, which learned potentials quenched from the melt and DFT then relaxed. One cell's values scatter about the glass's. Springs kept the hot anions from pairing. So fast a quench leaves more disorder than a real glass has, and the composition may really crystallise or unmix. VASP then calculated the cells in r²SCAN+rVV10 at one k-point, without spin. A learned potential proposes how the ions follow a strain or a field, and directions in which it slides are pinned. That can leave one cell's modulus a fifth too high. The moduli are Voigt's averages, an upper bound. Neighbours are counted within 1.32 times the cation's usual distance to its three nearest anions, and their means are over the cations. The mean bond length averages each kind of bond's median. The formation energy is from the elements' crystals and molecules, with no correction. The electrons' responses are plain r²SCAN's. The spectrum is of independent electrons on a finer mesh, with the empty bands raised by HSE06's shift. Tauc's line is fitted where α is 30,000 to 200,000 per cm, and no gap is given where it ends well below the cells' lowest transitions. The index is at 633 nm, from ε∞ in a finite field, with that spectrum's dispersion.", "check_against_measurements": {"summary": "Against measurements on dense films and bulk glasses of oxides and oxynitrides, this method's mean error, and its root-mean-square error in a change, were: density 1% low and 5% (45 cases); Young's modulus 18% low and 21% (29 cases); index 1% high and 3% (34 cases); dielectric constant κ 3% low and 37% (76 cases); Tauc gap 13% low and 23% (31 cases, and 1 with no value). Over amorphous materials of all sorts, they were 1% high and 2% for 50 bond lengths, and 1% high and 13% for 53 coordination numbers. No formation energy or thermal conductivity was compared.", "properties": {"density": {"bar": "met", "least_change_taken_as_resolved": "12%"}, "Young's modulus": {"bar": "missed, with an error in a change of 21% (23% among films), against a bar of 11% and 64% for predicting no change", "least_change_taken_as_resolved": "26%"}, "refractive index": {"bar": "missed, with an error in a change of 4.1% among films, against a bar of 3.5% and 19% for predicting no change", "least_change_taken_as_resolved": "7%"}, "dielectric constant κ": {"bar": "missed, with an error in a change of 37% (45% among films), against a bar of 15% and 90% for predicting no change", "least_change_taken_as_resolved": "57%"}, "Tauc gap": {"bar": "missed, with an error in a change of 23%, against a bar of 9% and 39% for predicting no change", "least_change_taken_as_resolved": "26%"}, "mean bond length": {"bar": "missed, with an error in a change of 2.7% among films, against a bar of 2% and 22% for predicting no change", "least_change_taken_as_resolved": "4%"}, "mean coordination number": {"bar": "missed, with an error in a change of 13% (15% among films), against a bar of 10% and 69% for predicting no change", "least_change_taken_as_resolved": "17%"}}}, "atoms_in_the_cell": {"Al": 24, "N": 26, "O": 33, "Si": 18}, "density_g_per_cm3": 2.96, "youngs_modulus_gpa": 190.548, "mean_coordination": 4.262, "mean_bond_length_angstrom": 1.784, "formation_energy_ev_per_atom": -2.188, "bulk_modulus_gpa": 138.952, "shear_modulus_gpa": 74.934, "failures": [], "structure_from_the_learned_potential": {"cubic_cell_side_angstrom": 10.478, "positions_angstrom": {"Al": [[1.176, 8.092, 8.386], [0.537, 3.092, 4.028], [0.976, 10.465, 1.22], [3.648, 8.445, 5.036], [7.262, 4.864, 4.837], [10.388, 7.698, 0.584], [6.683, 10.36, 5.985], [9.505, 3.473, 6.932], [5.177, 2.99, 6.161], [2.979, 7.937, 0.153], [0.736, 2.958, 0.6], [5.357, 9.851, 9.414], [7.41, 1.561, 8.165], [0.537, 8.311, 3.304], [4.361, 10.372, 1.408], [8.598, 3.493, 9.463], [2.691, 1.979, 2.713], [0.389, 5.004, 9.508], [8.426, 9.563, 2.113], [0.915, 7.067, 5.547], [3.736, 5.259, 5.171], [7.856, 2.07, 4.624], [1.77, 5.503, 2.046], [2.937, 5.034, 9.545]], "N": [[1.098, 9.995, 8.404], [9.908, 7.301, 4.458], [5.401, 4.394, 4.821], [5.336, 5.007, 2.085], [1.71, 4.403, 8.325], [6.163, 2.914, 7.738], [7.241, 6.645, 5.639], [0.402, 6.805, 2.106], [2.904, 8.836, 6.83], [7.513, 8.488, 3.366], [6.845, 10.329, 7.828], [4.654, 4.479, 9.759], [5.771, 1.417, 5.352], [8.265, 0.286, 5.064], [4.656, 7.595, 3.507], [2.901, 7.115, 8.936], [5.342, 10.224, 2.918], [9.294, 4.904, 8.126], [0.039, 6.886, 9.47], [10.282, 9.977, 2.846], [0.436, 1.248, 10.473], [8.044, 7.626, 8.077], [9.334, 2.048, 8.117], [8.236, 5.69, 3.443], [1.757, 4.595, 0.441], [4.385, 2.323, 3.146]], "O": [[3.209, 6.65, 1.347], [1.93, 8.045, 4.406], [5.58, 9.106, 5.275], [7.06, 4.499, 9.932], [8.221, 3.531, 5.699], [9.808, 3.932, 0.124], [9.669, 1.992, 3.988], [9.021, 8.602, 0.858], [0.455, 4.744, 3.44], [4.28, 9.017, 0.324], [7.625, 1.954, 9.923], [3.095, 5.393, 3.415], [2.678, 0.477, 1.773], [3.401, 3.762, 6.247], [6.085, 5.558, 7.654], [0.151, 7.315, 7.096], [6.162, 2.895, 1.243], [5.435, 0.742, 0.244], [0.557, 3.446, 5.964], [7.09, 3.146, 3.478], [1.429, 8.781, 0.627], [2.542, 1.143, 6.809], [1.86, 5.584, 5.76], [5.421, 7.944, 7.826], [3.368, 0.015, 4.585], [3.925, 0.022, 8.685], [4.028, 6.767, 6.095], [6.792, 9.062, 10.037], [9.172, 9.977, 9.094], [1.986, 2.077, 4.384], [1.186, 2.698, 2.275], [7.745, 0.671, 1.752], [0.634, 0.062, 5.301]], "Si": [[9.426, 6.628, 8.147], [5.931, 4.309, 8.625], [7.795, 9.202, 8.802], [10.323, 0.655, 8.971], [4.838, 0.903, 4.033], [2.647, 10.285, 7.779], [3.837, 7.596, 7.538], [9.858, 5.963, 3.242], [5.732, 4.322, 0.58], [5.88, 8.768, 3.636], [8.131, 7.219, 4.316], [6.806, 1.47, 0.763], [1.852, 4.213, 6.713], [5.54, 3.619, 3.235], [2.084, 0.767, 5.329], [4.27, 6.281, 2.574], [6.693, 6.994, 7.201], [9.789, 0.345, 4.333]]}}, "structure_relaxed_by_dft": {"cubic_cell_side_angstrom": 10.469, "positions_angstrom": {"Al": [[1.173, 8.076, 8.386], [0.533, 3.088, 4.027], [0.974, 10.46, 1.22], [3.656, 8.449, 5.031], [7.267, 4.844, 4.814], [10.375, 7.686, 0.588], [6.68, 10.341, 5.981], [9.496, 3.459, 6.922], [5.18, 2.997, 6.153], [2.971, 7.932, 0.151], [0.718, 2.95, 0.609], [5.354, 9.843, 9.397], [7.405, 1.55, 8.162], [0.552, 8.306, 3.292], [4.354, 10.364, 1.394], [8.586, 3.493, 9.443], [2.687, 1.986, 2.707], [0.382, 4.99, 9.502], [8.418, 9.553, 2.111], [0.932, 7.082, 5.547], [3.737, 5.261, 5.164], [7.828, 2.058, 4.628], [1.772, 5.489, 2.044], [2.927, 5.02, 9.549]], "N": [[1.091, 9.98, 8.4], [9.911, 7.304, 4.453], [5.399, 4.395, 4.813], [5.349, 5.017, 2.084], [1.705, 4.398, 8.322], [6.162, 2.904, 7.739], [7.234, 6.634, 5.636], [0.409, 6.795, 2.106], [2.9, 8.837, 6.817], [7.508, 8.481, 3.364], [6.823, 10.311, 7.832], [4.652, 4.487, 9.76], [5.792, 1.426, 5.335], [8.261, 0.274, 5.071], [4.649, 7.597, 3.498], [2.88, 7.105, 8.928], [5.341, 10.221, 2.903], [9.289, 4.891, 8.12], [0.032, 6.875, 9.464], [10.272, 9.973, 2.844], [0.424, 1.243, 10.466], [8.026, 7.608, 8.076], [9.323, 2.035, 8.107], [8.242, 5.686, 3.442], [1.751, 4.57, 0.448], [4.385, 2.327, 3.132]], "O": [[3.208, 6.643, 1.337], [1.943, 8.048, 4.395], [5.563, 9.107, 5.264], [7.061, 4.497, 9.922], [8.211, 3.523, 5.696], [9.793, 3.926, 0.117], [9.65, 1.993, 3.993], [9.001, 8.575, 0.865], [0.47, 4.736, 3.44], [4.274, 9.01, 0.312], [7.625, 1.951, 9.916], [3.102, 5.385, 3.409], [2.677, 0.478, 1.769], [3.405, 3.763, 6.242], [6.056, 5.55, 7.646], [0.149, 7.31, 7.089], [6.164, 2.901, 1.247], [5.433, 0.745, 0.236], [0.557, 3.445, 5.955], [7.097, 3.16, 3.475], [1.423, 8.771, 0.641], [2.538, 1.154, 6.81], [1.861, 5.586, 5.752], [5.407, 7.937, 7.827], [3.376, 0.028, 4.58], [3.923, 0.021, 8.669], [4.023, 6.768, 6.088], [6.777, 9.041, 10.04], [9.158, 9.957, 9.091], [1.998, 2.098, 4.388], [1.16, 2.668, 2.279], [7.747, 0.674, 1.758], [0.641, 0.08, 5.295]], "Si": [[9.414, 6.614, 8.138], [5.92, 4.301, 8.62], [7.783, 9.183, 8.804], [10.306, 0.65, 8.966], [4.846, 0.91, 4.022], [2.635, 10.279, 7.774], [3.82, 7.59, 7.534], [9.865, 5.959, 3.247], [5.741, 4.331, 0.581], [5.875, 8.766, 3.623], [8.125, 7.212, 4.318], [6.804, 1.472, 0.764], [1.852, 4.214, 6.71], [5.541, 3.622, 3.224], [2.094, 0.782, 5.324], [4.271, 6.283, 2.563], [6.676, 6.982, 7.196], [9.78, 0.348, 4.331]]}}, "run_times": ["melt and quench on the learned potential PET-MAD-S 1.6 (with VASP's single points, to correct its pressure), 6 runs (99 to 101 atoms): 4,906 to 6,613 s each on 4 vCPUs (AMD EPYC).", "r²SCAN+rVV10 relaxation in VASP, 6 runs (99 to 101 atoms): 276 to 381 s each on 16 vCPUs (AMD EPYC).", "r²SCAN response to a field in VASP, 4 runs (99 to 101 atoms): 409 to 1,336 s each on 16 vCPUs (AMD EPYC, Intel Xeon).", "r²SCAN+rVV10 force constants in VASP, 4 runs (99 to 101 atoms): 563 to 706 s each on 16 vCPUs (AMD EPYC).", "r²SCAN+rVV10 elastic constants in VASP, 6 runs (99 to 101 atoms): 503 to 969 s each on 16 vCPUs (AMD EPYC, Intel Xeon).", "HSE06 levels in VASP, 4 runs (99 to 101 atoms): 121 to 145 s each on 16 vCPUs (AMD EPYC).", "r²SCAN optical spectrum in VASP, 4 runs (99 to 101 atoms): 295 to 516 s each on 16 vCPUs (AMD EPYC)."]}